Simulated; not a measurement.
{"formula": "CaLa3N", "space_group": "Pm-3m", "property": "orbital make-up of the electronic states", "method": {"name": "r²SCAN+rVV10, with Löwdin's projections of the states", "program": "our DFT code", "known_error": "In our tests on 61 crystals, our DFT code and VASP agreed within 0.05 eV on a centre and 1 point on a share nine times in ten, but another choice of orbitals often changes a share by 10 to 60% of itself, and typically moves a centre by 0.1 eV, or by 0.3 for an early metal's d and 0.7 for a metal's p."}, "notes": ["Our DFT code projects the states on free atoms' orbitals, made orthogonal by Löwdin's method, and our own script averages over energy, so counts and shares are approximate.", "A shell's centre is the mean energy of the middle 80% of its filled states, over all its element's atoms, and its marks are the means around their 10% and 90% points. Its count includes its share of the bonds, so a formally empty shell has one too.", "What a shell has below the lowest energy that is counted, as in the 2s bands of N, O and F, is left out, so its count can be short.", "Energies are from the Fermi level, and states are counted down to −12 eV. A shell may have gaps between its marks, so its centre is a mean and needn't be a level. Weight in a distant band can pull a mark far out, and the centre too.", "Densities of states are of both spins, and are converged to about 5%, except beside narrow peaks and in dips. Those at the Fermi level are averaged over about 0.1 eV, so beside a steep edge they take in its tail.", "The rest of the states lies in shells that aren't named, such as most elements' outer s, or in no orbital, as between the atoms. Most metals' empty p shells aren't projected on, so their neighbours' counts and shares take in part of that weight.", "The empty d shell of Ca is projected on for the shares, and not for the counts.", "The d shells of Ca and La are wide enough to take in part of the neighbours' states, so their weight in the filled states and at the Fermi level can be too high.", "The f shell of La is empty in the free atom, so its count is mixed in from other states, and its weight in the filled states and at the Fermi level depends much on the projection."], "structure": {"cell": {"a": 5.271}, "sites": [["Ca", "1a", 0, 0, 0], ["La", "3c", 0, 0.5, 0.5], ["N", "1b", 0.5, 0.5, 0.5]], "relaxed_in": "r²SCAN+rVV10", "starting_structure": "a calculated one from the Alexandria database"}, "values": {"filled_shells": {"La 5d": {"electrons_per_atom": 2.2, "centre_eV": -1.04, "lower_mark_eV": -3.0, "upper_mark_eV": -0.1}, "La 4f": {"electrons_per_atom": 0.1, "centre_eV": -1.42, "lower_mark_eV": -3.0, "upper_mark_eV": -0.2}, "N 2p": {"electrons_per_atom": 4.0, "centre_eV": -2.57, "lower_mark_eV": -3.5, "upper_mark_eV": -1.7}}, "states_at_the_fermi_level_per_eV_per_atom": 1.13, "mean_states_per_eV_per_atom_in_ranges_from_the_fermi_level": {"−1.5 to 0 eV": 0.82, "−0.3 to 0 eV": 1.2, "0 to 0.3 eV": 1.04, "0 to 1.5 eV": 1.09}, "shares_at_the_fermi_level_percent": {"La 5d": 73, "Ca 3d": 12, "La 4f": 5, "N 2p": 2, "the rest": 9}, "states_at_the_fermi_level_per_eV_per_atom_of_its_element": {"Ca 3d": 0.69, "La 5d": 1.37, "La 4f": 0.089, "N 2p": 0.1}}, "ground_state": {"method": "r²SCAN+rVV10", "program": "our DFT code", "energy_above_hull_meV_per_atom": 98, "magnetic_order": "none"}, "notes_on_the_results": {"notes": ["Within 1.5 eV of the Fermi level the density of states, per eV and atom and averaged over about 0.1 eV, is highest (1.58) at +1.40 eV. Within 1.5 eV of the Fermi level it is lowest (0.35) at −1.40 eV."]}, "run_times": {"this_property": ["Our DFT code, r²SCAN+rVV10 single point with density of states, 2 runs (5 atoms, 7×7×7 k-mesh, 13×13×13 k-mesh for the density of states): 17 to 19 s each on 4 vCPUs (AMD EPYC).", "Of these, the runs added for the analysis of the shells (methods run: r²SCAN+rVV10) used 76 vCPU-seconds.", "Of these, the runs added for the analysis of the Fermi level (methods run: r²SCAN+rVV10) used 68 vCPU-seconds.", "A calculation may also rest on runs that weren't added for it."]}}